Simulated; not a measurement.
{"formula": "LiNb10O18", "space_group": "P2_1/c", "property": "relaxed structure and formation energy", "method": {"name": "r²SCAN", "program": "dft", "known_error": "On oxides and halides in our tests, it missed measured formation enthalpies by 0.07 eV per atom and volumes by 1% on average. Its competing phases and elements may have used one too. Put on one zero, their energies agreed within 0.13 meV per atom in nine of ten, but about one magnetic run in fifty ended in another state."}, "notes": ["A learned potential took the relaxation's first steps, and DFT finished it. No distortion of lower symmetry was looked for, except any that an order of spins or orbitals brings, so the crystal may be unstable against one.", "The hull is built from a list of measured and predicted phases of these elements, in the same method. Most of those were relaxed by a learned potential and then loosely by DFT, which in a few left the potential's cell as it was.", "In our tests the cohesive energies of 22 transition metals missed by 0.4 eV per atom on average, and a compound carries its elements' errors in proportion.", "The states at the Fermi level are averaged over about 0.1 eV.", "A label such as Nb1 counts that element's sites, in the structure's order.", "The formation energy is relative to bcc Li, bcc Nb and O₂ molecules.", "Our list of phases has no other structure of this formula, so none was compared.", "The relaxed crystal is itself among the listed phases, one from the Materials Project."], "caution": "Some of these results are doubtful; see the notes after them.", "values": {"formation_energy_eV_per_atom": -2.664, "energy_above_hull_meV_per_atom": 32, "cohesive_energy_eV_per_atom": 6.7, "band_gap_eV": 0.0, "states_at_fermi_level_per_eV_per_atom": 0.23, "unenhanced_sommerfeld_coefficient_mJ_per_K2_per_mol_of_atoms": 0.54, "density_g_per_cm3": 5.71, "volume_Å3_per_atom": 12.27, "magnetic_order": "none", "kind_of_order_is_decided_in_this_method": false, "dimensions_of_bonding": 3, "is_polar": false, "nearest_neighbours_Å": {"Nb–O": 1.91, "Li–O": 2.74}, "neighbours": {"Li": "12 O at 2.74 to 3.05 Å [LiO₁₂ cuboctahedron]", "Nb1, Nb2 and Nb3": "5 O at 2.03 to 2.28 Å and 4 Nb at 2.75 to 2.90 Å [NbO₅ square pyramid]", "Nb4 and Nb5": "6 O at 1.91 to 2.14 Å [NbO₆ octahedron, uneven bonds, angles 76 to 102°]", "O1, O3, O5 and O6": "3 Nb at 1.94 to 2.20 Å and 1 Li at 2.74 to 3.05 Å", "O2 and O4": "3 Nb at 1.91 to 2.14 Å and 1 Li at 2.85 to 2.90 Å", "O7": "3 Nb (1 at 1.96, 1 at 2.06 and 1 at 2.14 Å)", "O8": "3 Nb (1 at 1.94, 1 at 2.09 and 1 at 2.21 Å)", "O9": "3 Nb (1 at 1.97, 1 at 2.01 and 1 at 2.28 Å, the nearest two 138° apart)"}, "shortest_distances_of_other_pairs_Å": {"Li–Nb": 3.52}, "lowest_mixture_of_other_formulas": [{"formula": "NbO2", "space_group": "I4_1/a", "share_of_atoms": 0.517, "formation_energy_eV_per_atom": -2.793, "structure_is_from": "the Materials Project"}, {"formula": "Nb2O3", "space_group": "R-3", "share_of_atoms": 0.345, "formation_energy_eV_per_atom": -2.586, "structure_is_by_analogy": true}, {"formula": "LiNbO2", "space_group": "P6_3/mmc", "share_of_atoms": 0.138, "formation_energy_eV_per_atom": -2.607, "structure_is_from": "the Materials Project"}], "energy_above_that_mixture_meV_per_atom": 32}, "structure": {"cell": {"a": 7.895, "b": 9.393, "c": 10.229, "beta": 110.25}, "sites": [["Li", "2a", 0, 0, 0], ["Nb", "4e", 0.0065, 0.1154, 0.6704], ["Nb", "4e", 0.1762, 0.6259, 0.1252], ["Nb", "4e", 0.1979, 0.1251, 0.4823], ["Nb", "4e", 0.3927, 0.1104, 0.2695], ["Nb", "4e", 0.3856, 0.6388, 0.4414], ["O", "4e", 0.0118, 0.2391, 0.85], ["O", "4e", 0.1913, 0.7449, 0.4637], ["O", "4e", 0.2012, 0.0021, 0.3001], ["O", "4e", 0.1947, 0.5145, 0.3062], ["O", "4e", 0.2038, 0.2461, 0.1455], ["O", "4e", 0.4102, 0.0087, 0.0916], ["O", "4e", 0.3975, 0.5034, 0.1114], ["O", "4e", 0.4126, 0.7292, 0.2793], ["O", "4e", 0.4218, 0.2377, 0.4291]], "relaxed_in": "r²SCAN", "before_relaxation": {"source": "a calculated one from the Materials Project", "space_group": "P2_1/c", "cell": {"a": 7.936, "b": 9.458, "c": 10.422, "beta": 110.45}, "sites": [["Li", "2a", 0, 0, 0], ["Nb", "4e", 0.004, 0.1158, 0.6687], ["Nb", "4e", 0.1796, 0.6301, 0.1231], ["Nb", "4e", 0.1972, 0.1262, 0.4814], ["Nb", "4e", 0.396, 0.1134, 0.2703], ["Nb", "4e", 0.3972, 0.6295, 0.4395], ["O", "4e", 0.0107, 0.2376, 0.8503], ["O", "4e", 0.1953, 0.747, 0.4611], ["O", "4e", 0.1996, 0.0052, 0.3027], ["O", "4e", 0.1996, 0.5128, 0.3038], ["O", "4e", 0.2021, 0.2471, 0.1456], ["O", "4e", 0.3947, 0.0077, 0.0981], ["O", "4e", 0.399, 0.5031, 0.1086], ["O", "4e", 0.4113, 0.736, 0.2743], ["O", "4e", 0.4176, 0.2433, 0.4317]]}}, "notes_on_the_results": {"notes": ["Through its 12 O, Li shares faces with 6 Nb, edges with 6 Nb, and corners with 6 Nb. Through its 5 to 6 O, each Nb shares a face with 0 to 1 Li, edges with 0 to 1 Li and 0 to 3 Nb, and corners with 0 to 1 Li and 6 to 10 Nb (Nb–O–Nb 83 to 179°).", "The magnetic order is undecided, since the lowest states are too close to rank with confidence. One of them has a net moment of 0.5 μB per formula unit, and the values are for another.", "This is the lowest state found from 13 collinear starts. With the two compared states relaxed and with the full k-points, this state lies within 0.1 meV per magnetic atom of parallel spins. The atoms that count as magnetic here are 2/5 of the Nb.", "Its Fermi level lies about 0.3 eV above a gap of about 0.4 eV, with 2 electrons between them for every 58 atoms."]}, "run_times": {"relaxation_and_ground_state": ["The learned potential PET-MAD, first guess at the structure, which DFT may not use (58 atoms): 18 s on 4 vCPUs (AMD EPYC).", "r²SCAN single point, 22 runs: from 22 s (58 atoms, 48 k-points, light settings) to 5.5 min (116 atoms, 24 k-points, spin-polarised, light settings) on 16 vCPUs, summing to 42 min.", "r²SCAN relaxation (58 atoms, 60 k-points, 10 steps): 7 s on one H100 GPU.", "r²SCAN relaxation, 3 runs (58 atoms, 120 k-points): from 67 s (2 steps) to 6.4 min (spin-polarised, 5 steps) on 16 vCPUs, summing to 14 min.", "r²SCAN single point with band energies (58 atoms, 72 k-points, bands at 126 k-points): 91 s on 16 vCPUs (Intel Xeon).", "Together these used 15 vCPU-hours and 7 s of an H100."]}}